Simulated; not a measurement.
{"formula": "Cs2ReI2Br4", "space_group": "I4/mmm", "property": "orbital make-up of the electronic states", "method": {"name": "r²SCAN+rVV10, with Löwdin's projections of the states", "program": "our DFT code", "known_error": "In our tests on 61 crystals, our DFT code and VASP agreed within 0.05 eV on a centre and 1 point on a share nine times in ten, but another choice of orbitals often changes a share by 10 to 60% of itself, and typically moves a centre by 0.1 eV, or by 0.3 for an early metal's d and 0.7 for a metal's p."}, "notes": ["Our DFT code projects the states on free atoms' orbitals, made orthogonal by Löwdin's method, and our own script averages over energy, so counts and shares are approximate.", "A shell's centre is the mean energy of the middle 80% of its filled states, over all its element's atoms, and its marks are the means around their 10% and 90% points. Its count includes its share of the bonds, so a formally empty shell has one too.", "Energies are from the valence-band top, and states are counted down to −12 eV, or −17 for Cs 5p, I 5p and Br 4p. A shell may have gaps between its marks, so its centre is a mean and needn't be a level. Weight in a distant band can pull a mark far out, and the centre too.", "The shares of the highest filled and the lowest empty state are means over any states that are degenerate with them. Those within 0.3 eV can differ, since a flatter band nearby can outweigh that state.", "The rest of the states lies in shells that aren't named, such as most elements' outer s, or in no orbital, as between the atoms. Most metals' empty p shells aren't projected on, so their neighbours' counts and shares take in part of that weight.", "The empty d shell of Cs isn't projected on, so the other atoms' shares take in part of that weight.", "These states are calculated without spin–orbit coupling, which would split Br 4p, Cs 5p, I 5p and Re 5d.", "The remaining notes are on the crystal's structure and ground state.", "Without a U, the gap in r²SCAN+rVV10 of a compound with moments on an open d shell can be several times too narrow.", "With spin–orbit coupling a gap in r²SCAN+rVV10 is usually too narrow, so it needn't be nearer the real one than the gap without.", "The magnetic orders were compared without spin–orbit coupling, which is strong on Re, and can change which is lowest.", "r²SCAN+rVV10 can choose the wrong magnetic order, or give one to a crystal that really has none."], "values": {"filled_shells": {"Cs 5p": {"electrons_per_atom": 6.0, "centre_eV": -7.18, "lower_mark_eV": -7.3, "upper_mark_eV": -7.1}, "Re 5d": {"electrons_per_atom": 5.3, "centre_eV": -2.62, "lower_mark_eV": -4.0, "upper_mark_eV": -0.1}, "I 5p": {"electrons_per_atom": 5.4, "centre_eV": -1.41, "lower_mark_eV": -3.4, "upper_mark_eV": -0.3}, "Br 4p": {"electrons_per_atom": 5.4, "centre_eV": -2.17, "lower_mark_eV": -4.0, "upper_mark_eV": -0.6}}, "shares_within_0.3_eV_of_the_valence_band_top_percent": {"Re 5d": 36, "I 5p": 33, "Br 4p": 28, "the rest": 2}, "shares_within_0.3_eV_of_the_conduction_band_bottom_percent": {"Re 5d": 76, "Br 4p": 13, "I 5p": 6, "the rest": 4}, "shares_of_the_highest_filled_state_percent": {"I 5p": 44, "Re 5d": 37, "Br 4p": 18, "the rest": 1}, "shares_of_the_lowest_empty_state_percent": {"Re 5d": 78, "Br 4p": 14, "the rest": 7}}, "structure": {"cell": {"a": 7.832, "c": 10.594}, "sites": [["Cs", "4d", 0, 0.5, 0.25], ["Re", "2a", 0, 0, 0], ["I", "4e", 0, 0, 0.2579], ["Br", "8h", 0.228, 0.228, 0]], "relaxed_in": "r²SCAN+rVV10", "starting_structure": "a calculated one, made by putting other elements into a structure from the Materials Project or the Crystallography Open Database and relaxing it with the learned potential PET-OMat"}, "ground_state": {"method": "r²SCAN+rVV10", "program": "our DFT code", "energy_above_hull_meV_per_atom": 8, "magnetic_order": "antiferromagnetic"}, "notes_on_the_results": {"notes": ["The highest energy at which Cs 5p holds most of the states is −7.06 eV, and the next band begins 1.95 eV above that."]}, "run_times": {"this_property": ["Our DFT code, r²SCAN+rVV10 single point with density of states (18 atoms, 48 k-points, 294-point k-mesh for the density of states, spin-polarised): 56 s on 16 vCPUs (Intel Xeon)."]}}